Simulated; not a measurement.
{"formula": "Hf8Co3Cu", "space_group": "C222", "property": "relaxed structure and formation energy", "method": {"name": "r²SCAN", "program": "dft", "known_error": "On magnetic metals in our tests, it missed measured formation enthalpies by 0.08 eV per atom and volumes by 2% on average. Its competing phases and elements may have used any of our builds. Put on one zero, their energies agreed within 0.13 meV per atom in nine of ten, but about one magnetic run in fifty ended in another state."}, "notes": ["A learned potential took the relaxation's first steps, and DFT finished it. No distortion of lower symmetry was looked for, except any that an order of spins or orbitals brings, so the crystal may be unstable against one.", "The values with spin–orbit coupling rest on a further run, with no atom moved and the spins started along c. All the others leave it out.", "The hull is built from a list of measured and predicted phases of these elements, in the same method. Most of those were relaxed by a learned potential and then loosely by DFT, which in a few left the potential's cell as it was.", "In our tests the cohesive energies of 22 transition metals missed by 0.4 eV per atom on average, and a compound carries its elements' errors in proportion.", "The states at the Fermi level are averaged over about 0.1 eV.", "A label such as Hf1 counts that element's sites, in the structure's order.", "The formation energy is relative to hcp Hf, ferromagnetic fcc Co (lower in r²SCAN than its usual form) and fcc Cu.", "Our list of phases has no other structure of this formula, so none was compared.", "r²SCAN puts the magnetic metals Cr, Fe and Co too low in energy beside many of their compounds, so one that has been made can seem unstable, most of all where that element is among its competing phases. In our tests, the formation energies of CoSb, Co₂P, Zr₂Co, HfCo₂, FeGe, FeSi and Cr₃Si lay about 0.1 to 0.2 eV per atom above measured ones, but those of Pt's alloys with Cr or Fe (CrPt₃, FePt, FePt₃ and Fe₃Pt) lay about as far below.", "r²SCAN can give a metal moments that are too large, or that the real one lacks, and can choose the wrong order."], "structure": {"cell": {"a": 5.481, "b": 8.921, "c": 8.88}, "sites": [["Hf", "4k", 0.25, 0.25, 0.5785], ["Hf", "4k", 0.25, 0.25, 0.9235], ["Hf", "8l", 0.2482, 0.4224, 0.2431], ["Co", "2a", 0, 0, 0], ["Co", "2b", 0, 0.5, 0], ["Co", "2c", 0.5, 0, 0.5], ["Cu", "2d", 0, 0, 0.5]], "relaxed_in": "r²SCAN", "before_relaxation": {"source": "a calculated one, made by putting other elements into a structure from the Materials Project or the Crystallography Open Database and relaxing it with the learned potential PET-OMat", "space_group": "C222", "cell": {"a": 5.371, "b": 8.987, "c": 8.961}, "sites": [["Hf", "4k", 0.25, 0.25, 0.582], ["Hf", "4k", 0.25, 0.25, 0.9208], ["Hf", "8l", 0.2474, 0.419, 0.2428], ["Co", "2a", 0, 0, 0], ["Co", "2b", 0, 0.5, 0], ["Co", "2c", 0.5, 0, 0.5], ["Cu", "2d", 0, 0, 0.5]]}}, "values": {"formation_energy_eV_per_atom": -0.171, "energy_above_hull_meV_per_atom": 74, "cohesive_energy_eV_per_atom": 5.92, "band_gap_eV": 0.0, "states_at_fermi_level_per_eV_per_atom": 0.78, "unenhanced_sommerfeld_coefficient_mJ_per_K2_per_mol_of_atoms": 1.84, "density_g_per_cm3": 12.76, "volume_Å3_per_atom": 18.09, "magnetic_order": "ferrimagnetic", "kind_of_order_is_decided_in_this_method": true, "net_moment_μB_per_formula_unit": 1.02, "formation_energy_with_spin_orbit_eV_per_atom": -0.179, "band_gap_with_spin_orbit_eV": 0.0, "states_at_fermi_level_with_spin_orbit_per_eV_per_atom": 0.78, "dimensions_of_bonding": 3, "is_polar": false, "nearest_neighbours_Å": {"Hf–Co": 2.64, "Hf–Cu": 2.71}, "neighbours": {"Hf1": "2 Cu at 2.71 Å, 2 Co at 2.71 Å and 11 Hf at 3.06 to 3.53 Å", "Hf2": "4 Co at 2.70 Å and 11 Hf at 3.06 to 3.48 Å", "Hf3": "3 Co (1 at 2.64, 1 at 2.65 and 1 at 2.74 Å), 1 Cu at 2.75 Å and 11 Hf at 3.05 to 3.53 Å", "Co1 and Co2": "8 Hf at 2.64 to 2.70 Å and 2 Co at 2.74 Å", "Co3": "8 Hf (4 at 2.71 and 4 at 2.74 Å) and 2 Cu at 2.74 Å", "Cu": "8 Hf (4 at 2.71 and 4 at 2.75 Å) and 2 Co at 2.74 Å"}, "lowest_mixture_of_other_formulas": [{"formula": "HfCo", "space_group": "Pm-3m", "share_of_atoms": 0.5, "formation_energy_eV_per_atom": -0.412, "structure_is_from": "the Materials Project"}, {"formula": "Hf2Cu", "space_group": "I4/mmm", "share_of_atoms": 0.25, "formation_energy_eV_per_atom": -0.153, "structure_is_from": "the Materials Project"}, {"formula": "Hf", "share_of_atoms": 0.25}], "energy_above_that_mixture_meV_per_atom": 74}, "run_times": {"relaxation_and_ground_state": ["The learned potential PET-OMat, first guess at the structure, which DFT may not use (12 atoms): 7 s on 4 vCPUs (AMD EPYC).", "r²SCAN single point, with its SCF unconverged (12 atoms, 48 k-points, spin-polarised): 17 min on 4 vCPUs (Intel Xeon Platinum 8175M).", "r²SCAN single point (12 atoms, 48 k-points, spin-polarised): 2.7 min on 16 vCPUs (AMD EPYC).", "r²SCAN single point, 2 runs (24 atoms, 128 k-points, spin-polarised, light settings): 1.7 to 10 min each on one H100 GPU.", "r²SCAN relaxation (12 atoms, 180 k-points, spin-polarised, 6 steps): 8 s on one H100 GPU.", "r²SCAN relaxation (24 atoms, 192 k-points, spin-polarised, 4 steps): 5.4 min on 16 vCPUs (Intel Xeon 6975P-C).", "r²SCAN single point, 8 runs (light settings): from 33 s (12 atoms, 240 k-points) to 40 min (24 atoms, 128 k-points, spin-polarised) on 4 vCPUs, summing to 77 min.", "r²SCAN single point, 9 runs (spin-polarised): from 65 s (12 atoms, 256 k-points, light settings) to 8.3 min (24 atoms, 120 k-points, light settings) on 16 vCPUs, summing to 28 min.", "r²SCAN single point (24 atoms, 120 k-points, spin-polarised, light settings): 7 s on one H100 GPU.", "r²SCAN single point with band energies (12 atoms, 384 k-points, bands at 193 k-points, spin-polarised): 8.6 min on 4 vCPUs (Intel Xeon 6975P-C).", "r²SCAN single point with density of states (12 atoms, 108 k-points, 864-point k-mesh for the density of states, spin-polarised): 2.8 min on 4 vCPUs (Intel Xeon 6975P-C).", "r²SCAN+SOC single point with density of states (12 atoms, 108 k-points, 864-point k-mesh for the density of states): 6.3 min on 16 vCPUs (Intel Xeon).", "Together these used 18 vCPU-hours and 12 min of an H100."]}}